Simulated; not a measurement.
{"formula": "InGa3As4", "space_group": "P-43m", "property": "point defect", "of": {"defect": "In on Ga's site"}, "method": {"name": "r²SCAN+rVV10 supercell at one k-point, searched from several starting structures in PBEsol, corrected for its size, and set against HSE06's band edges", "program": "VASP 6.6.1, with our DFT code for the band edges and the permittivity, and pydefect 0.10.1 for the correction", "known_error": "This sort of defect wasn't checked systematically, but donors' levels deeper than 0.1 eV were 0.4 eV from measured ones on average, and anion vacancies' 0.6 eV; formation energies were 0.5 eV off for Schottky and Frenkel pairs, nearly all in halides, and a like calculation of neutral oxygen vacancies was 0.8 eV off."}, "notes": ["Charges from +2 to −2 were calculated, in a supercell of 48 atoms whose images lie 10.0 Å apart. There, at one mean-value k-point, away from Γ, VASP relaxed eleven defect structures with PBEsol, and then, with r²SCAN+rVV10, the best at each charge that the defect held. A relaxation stops, often at its first step in the second functional, once it is predicted to gain under 4 meV more in the first or 8 meV in the second, and that gain is counted. One that runs out of steps may have up to 50 meV left. The size correction (after Kumagai and Oba) uses a static permittivity of 14.3.", "An electron that might trap itself beside it wasn't sought. Only the nearest neighbours are listed, so longer bonds may be left out."], "caution": "The crystal's structure or ground state is in some doubt; see the notes after the results.", "structure": {"cell": {"a": 5.757}, "sites": [["In", "1a", 0, 0, 0], ["Ga", "3c", 0, 0.5, 0.5], ["As", "4e", 0.2596, 0.2596, 0.2596]], "relaxed_in": "r²SCAN+rVV10", "starting_structure": "an ordered model of a disordered alloy, made by putting other elements into a structure from the Materials Project or the Crystallography Open Database and relaxing it with the learned potential PET-OMat"}, "values": {"host_band_gap_eV": 1.0, "stable_charges": [0], "transition_levels": [], "formation_energy_with_fermi_level_at_valence_band_top_eV": {"0": 0.03}, "formation_energy_with_fermi_level_in_mid_gap_eV": 0.03, "growth_for_these_energies": {"favours_the_defect": "most", "chemical_potentials_from_elements_at_0_K_eV": {"In": -0.72, "Ga": -0.88}, "in_equilibrium_with": ["the phases into which the crystal would decompose, in its place", "solid InAs from the Materials Project"]}}, "ground_state": {"method": "r²SCAN+rVV10", "program": "our DFT code", "energy_above_hull_meV_per_atom": 20, "magnetic_order": "none"}, "notes_on_the_results": {"notes": ["Aligned by the mean electrostatic potential, HSE06's valence-band top lies 0.15 eV below r²SCAN+rVV10's, and its conduction-band bottom 0.24 eV above r²SCAN+rVV10's, whose gap is 0.61 eV with the supercell's settings. Unless it is said below, a deep level stays put while those edges move, so its depth changes by that edge's shift.", "The defect is neutral at every Fermi level, with no level in the gap.", "At a charge of 0, it has 4 As at 2.61 Å, where Ga had 4 As at 2.46 Å.", "These energies put the crystal 20 meV per atom above its competing phases of other formulas, which is within the functional's error, so it is taken as level with them, which narrows the chemical potentials' range or fixes them.", "The remaining notes are on the crystal's structure and ground state.", "At its size, the gap in r²SCAN+rVV10 is typically 20 to 40% too narrow, by our tests, and can be under half the real one."]}, "run_times": {"this_property": ["Our DFT code, r²SCAN single point, 2 runs (8 atoms): 5 s (54 k-points) and 7 s (256 k-points) on 4 vCPUs (AMD EPYC).", "Our DFT code, r²SCAN single point with band energies, 3 runs (8 atoms): from 5 s (128 k-points, bands at 2 k-points) to 11 s (128 k-points, bands at 48 k-points) on 4 vCPUs (AMD EPYC), summing to 21 s.", "Our DFT code, HSE06 single point with band energies (8 atoms, 5×5×5 k-mesh, bands at 1 k-point): 36 s on 16 vCPUs (AMD EPYC).", "Our DFT code, r²SCAN DFPT Γ-point phonons, permittivity and Born charges with their ground state (8 atoms, 256 k-points, 256-point k-mesh for the density and further k-points of its own for the field's response): 33 s on 16 vCPUs (AMD EPYC).", "pydefect, finite-size charge corrections, 10 runs: 2 to 3 s each on 4 vCPUs (AMD EPYC), summing to 26 s.", "Its runs, timed or not, include those on the perfect crystal, and any on an element, but not those behind its hull of competing phases."]}}